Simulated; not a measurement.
{"formula": "FeCo2Pt", "space_group": "I-4m2", "property": "electric field gradients and quadrupole couplings", "method": {"name": "r²SCAN", "program": "dft", "known_error": "These runs use the DFT code's usual PAW data, as the ground state did."}, "notes": ["The gradients are for atoms at rest. Vzz is the tensor's principal value of largest size. A coupling is the size of eQVzz/h, for the isotope's tabulated quadrupole moment Q (Stone, IAEA, INDC(NDS)-0833, 2021). A site's number counts its element's sites in the structure's order.", "Spin–orbit coupling is left out, which can move the gradients at and beside Pt. In our tests it moved some heavy elements' by next to nothing, and Bi's in Bi₂Se₃ by over half.", "We haven't compared a gradient at Pt with measurement, so the known error doesn't cover it.", "The gradients are those of the magnetic state, whose order, uneven filling of the orbitals or slight distortion can give a site a gradient or an asymmetry that the structure's symmetry forbids. Where it makes a site's atoms differ, the largest is given. An NQR line leaves out the hyperfine field of that order, which would split it.", "The remaining notes are on the crystal's structure and ground state.", "r²SCAN puts the magnetic metals Cr, Fe and Co too low in energy beside many of their compounds, so one that has been made can seem unstable, most of all where that element is among its competing phases.", "r²SCAN can give a metal moments that are too large, or that the real one lacks, and can choose the wrong order."], "caution": "Some of these results are doubtful; see the notes after them.", "values": {"sites": {"Fe": {"Vzz_1e21_V_per_m2": -0.77, "asymmetry": 0.0}, "Co1": {"Vzz_1e21_V_per_m2": 1.2, "asymmetry": 0.0, "isotope": "59Co", "quadrupole_coupling_size_MHz": 12.2, "highest_NQR_line_MHz": 2.61}, "Co2": {"Vzz_1e21_V_per_m2": 0.24, "asymmetry": 0.0, "isotope": "59Co", "quadrupole_coupling_size_MHz": 2.48, "highest_NQR_line_MHz": 0.532}, "Pt": {"Vzz_1e21_V_per_m2": 1.06, "asymmetry": 0.0, "Vzz_axis": "along c"}}}, "structure": {"cell": {"a": 3.68, "c": 7.323}, "sites": [["Fe", "2a", 0, 0, 0], ["Co", "2b", 0, 0, 0.5], ["Co", "2c", 0, 0.5, 0.25], ["Pt", "2d", 0, 0.5, 0.75]], "relaxed_in": "r²SCAN", "starting_structure": "a calculated one from the Alexandria database"}, "ground_state": {"method": "r²SCAN", "program": "dft", "energy_above_hull_meV_per_atom": 71, "magnetic_order": "ferromagnetic"}, "notes_on_the_results": {"notes": ["By Löwdin's projections in the DFT code, Pt's d orbitals hold 9.08 electrons, and dxy + dx²−y² − (dxz + dyz)/2 − dz² is −0.02, with z along the axis of Vzz. These counts move charge from anions to cations, so they compare only between sites with like neighbours, and to about 0.03 electron. A positive imbalance makes Vzz more positive, but uneven p orbitals, which aren't counted, often outweigh it.", "The gradient at Pt is what is left of large parts that cancel.", "At Fe, Co1 and Co2, a coarser mesh of k-points may change the gradient by up to a quarter, or by 0.04 × 10²¹ V/m² where it is small."]}, "run_times": {"this_property": ["r²SCAN single point with electric field gradients (4 atoms, 21,296 k-points, spin-polarised): 92 s on 16 vCPUs (Intel Xeon).", "r²SCAN single point with electric field gradients on a coarser k-mesh as a check (4 atoms, 8,192 k-points, spin-polarised): 2.6 min on 4 vCPUs (Intel Xeon).", "r²SCAN single point (4 atoms, 4,500 k-points, spin-polarised): 2.8 min on 4 vCPUs (AMD EPYC).", "Together these used 46 vCPU-minutes."]}}